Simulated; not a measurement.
{"subject": "Diffusion of In in place of Cu, with one Cu vacancy, along the (211) twin boundary of CuAl2 (θ phase)", "series": ["Vacancies, alone or with a guest, diffusing along the (211) twin boundary of CuAl2 (θ phase), in which the moving element changes", "Diffusion of In in place of Cu, with one Cu vacancy, along grain boundaries of CuAl2 (θ phase), in which the boundary changes"], "method": "Plane-wave PAW r²SCAN, at a cutoff of 450 eV, with no spin–orbit coupling, zero-point energy, tunnelling or entropy. The periodic cell has 144 sites and one defect, 8.4 Å from its images. Its size is fixed, as are the atoms at its second boundary, 14.1 Å away. The perfect crystal's cell has 96 sites, and meshes that are about as dense. A learned potential proposed the defect's forms and the hops between them, some of several atoms at once, within about 4.5 Å of the boundary. An optimiser of ours then relaxed on r²SCAN's forces the forms that might be lowest, and the forms and saddles of the lowest routes, aiming at 0.03 eV/Å, on 5 k-points and with a Gaussian smearing of 0.25 eV. Those runs had no spin. It passed by those of the host's hops that the potential, corrected by the case's DFT results, put about 0.3 eV or more under their route's top. Hops in which atoms pass from site to site in a ring round the cell, or that take an antisite about half its width from the rest of the defect, were left out. Each relaxed hop was traced from end to end, in steps that move no atom by more than about 1 Å, so a short one may have no points but its ends and its top. No frequencies were calculated. Each energy is a single point on 27 k-points, with a search for lower electronic states, extrapolated from a smearing of 0.15 eV. There the program solves a few k-points and interpolates to the rest, and the search's trials take a coarser mesh. The other methods are such single points on r²SCAN's deciding structures, on 27 k-points, scaled to their own volume of CuAl2: PBEsol (360 eV, lengths × 1.0011) and RPBE (360 eV, lengths × 1.0199). Lengths, charges and moments are r²SCAN's. A route is a chain of hops that carries In on without end, at least partly along the named direction, and its migration barrier is its highest point over that defect's lowest form. A guest and its vacancy or extra atom travel together, within about half the cell's width, so routes on which they part are left out. Of the host's atoms only Cu was sent from site to site, so forms and routes with antisites weren't sought, though any that turned up count. They could raise or lower the barrier. Each migration barrier counts from the lowest state in its own cell, so where the boundary binds the mover it can have a higher one than the crystal and still carry more.", "known_errors": "In random cases without a gap, a second search, twice as hard and on another potential, changed the easiest direction's value by 0.03 eV on average (2% of the mean value), and by over 0.1 eV in 4 of 32, and the other direction's by 0.02 eV on average (1% of the mean value), and by over 0.1 eV in 3 of 32. In tests, mostly of metals' grain boundaries, a new search in a cell of about twice the area changed the easiest direction's value by 0.15 eV on average (8% of the mean value), and by over 0.1 eV in 7 of 12, and the other direction's by 0.13 eV on average (6% of the mean value), and by over 0.1 eV in 3 of 11. One ordered boundary or interface at 0 K isn't a real one, which is more disordered and has many routes. ", "lab_check": "Too few measurements could be compared to pass or fail our migration barriers in conducting compounds. The mean error of r²SCAN was 1.56 eV for 3 loosely measured activation energies of guests in films of TiN (205% of their size, with all of ours too high). Such measurements disagree widely, and a film may have open gaps between its grains.", "clean_boundary": {"method": "r²SCAN", "crystal": "θ phase", "disorientation_deg": 68.16, "energy_J_m2": 0.283, "excess_volume_A": -0.0, "work_of_separation_J_m2": 2.2, "roomiest_hole_radius_A": 2.11, "roomiest_hole_radius_in_the_bulk_A": 1.85, "repeat_in_coincidence_cells": 1, "found_by": "A search of 873 trials on interatomic potentials, ranked by the learned PET-MAD, varied the grains' slide, the boundary's number of atoms and its repeat, at the crystal's composition. r²SCAN relaxed the lowest candidates, and this is the lowest of those that ended soundly, or the simplest that ties with it."}, "doubts": ["At the boundary a lone Cu vacancy's lowest route passes through antisites in r²SCAN. Those weren't sought systematically beside the guest, so the guest's barrier may be too high, and its values don't compare with that vacancy's.", "Some of these results are doubtful; see the notes after them."], "in_the_perfect_crystal": [{"defect": "In in place of Cu, with one Cu vacancy", "searched": {"PET-MAD": {"starts": 111, "forms": 51, "paths": 204}, "r²SCAN": {"forms": 16, "paths": 12, "further_tops_looked_at": 4}}, "forms": [{"form": "A", "In": {"neighbours_A": {"Cu": [2.55, 2.72], "Al": [2.82, 2.84, 2.85, 2.89, 3.02, 3.1, 3.12, 3.12, 3.17]}, "next_atom_beyond_those_A": 3.36, "Voronoi_volume_A3": 18.3, "from_the_nearest_Cu_site_A": 2.26, "Bader_charge_e": -0.24}, "antisites": ["Al on Cu, 4.9 Å from the empty site", "In on Al, 2.6 Å from the empty site"], "element_of_the_empty_site": "Cu", "emptiest_Cu_site_before_it_was_emptied": {"neighbours_A": {"Cu": [2.4, 2.4], "Al": [2.56, 2.56, 2.56, 2.56, 2.56, 2.56, 2.56, 2.56]}, "next_atom_beyond_those_A": 4.24, "Voronoi_volume_A3": 12.1}, "nearest_atom_to_that_site_now_A": 0.03, "In_to_that_A": 2.85, "host_atoms_well_off_their_sites": 1, "over_the_lowest_form_eV": {"r²SCAN": 0.0}}, {"form": "B", "In": {"neighbours_A": {"Cu": [2.54, 2.82], "Al": [2.73, 2.83, 2.91, 2.95, 2.99, 3.03, 3.09, 3.14, 3.17, 3.25]}, "next_atom_beyond_those_A": 3.38, "Voronoi_volume_A3": 18.2, "from_the_nearest_Cu_site_A": 2.33, "Bader_charge_e": -0.3}, "antisites": ["Al on Cu, 4.2 Å from the empty site", "In on Al, 2.6 Å from the empty site"], "element_of_the_empty_site": "Cu", "emptiest_Cu_site_before_it_was_emptied": {"neighbours_A": {"Cu": [2.4, 2.4], "Al": [2.56, 2.56, 2.56, 2.56, 2.56, 2.56, 2.56, 2.56]}, "next_atom_beyond_those_A": 4.24, "Voronoi_volume_A3": 12.1}, "nearest_atom_to_that_site_now_A": 0.04, "In_to_that_A": 2.69, "host_atoms_well_off_their_sites": 1, "over_the_lowest_form_eV": {"r²SCAN": 0.01}}, {"form": "C", "In": {"neighbours_A": {"Cu": [2.57, 2.67, 2.74], "Al": [2.83, 2.87, 2.96, 2.98, 3.07, 3.09, 3.14, 3.16, 3.17, 3.23, 3.34]}, "next_atom_beyond_those_A": 4.0, "Voronoi_volume_A3": 17.8, "from_the_nearest_Cu_site_A": 2.39, "Bader_charge_e": -0.16}, "antisites": ["Al on Cu, 6.5 Å from the empty site", "In on Al, 2.6 Å from the empty site"], "element_of_the_empty_site": "Cu", "emptiest_Cu_site_before_it_was_emptied": {"neighbours_A": {"Cu": [2.4, 2.4], "Al": [2.56, 2.56, 2.56, 2.56, 2.56, 2.56, 2.56, 2.56]}, "next_atom_beyond_those_A": 4.24, "Voronoi_volume_A3": 12.1}, "nearest_atom_to_that_site_now_A": 0.01, "In_to_that_A": 5.66, "host_atoms_well_off_their_sites": 1, "over_the_lowest_form_eV": {"r²SCAN": 0.07}}, {"form": "D", "In": {"neighbours_A": {"Cu": [2.57, 2.63, 2.69], "Al": [2.76, 2.87, 2.91, 3.0, 3.11, 3.12, 3.2]}, "next_atom_beyond_those_A": 3.25, "Voronoi_volume_A3": 18.6, "from_the_nearest_Cu_site_A": 2.36}, "antisites": ["Al on Cu, 2.6 Å from the empty site", "Al on Cu, 4.2 Å from the empty site", "In on Al, 2.9 Å from the empty site"], "element_of_the_empty_site": "Al", "emptiest_Cu_site_before_it_was_emptied": {"neighbours_A": {"Cu": [2.4, 2.4], "Al": [2.56, 2.56, 2.56, 2.56, 2.56, 2.56, 2.56, 2.56]}, "next_atom_beyond_those_A": 4.24, "Voronoi_volume_A3": 12.1}, "nearest_atom_to_that_site_now_A": 0.06, "In_to_that_A": 2.73, "host_atoms_well_off_their_sites": 2, "over_the_lowest_form_eV": {"r²SCAN": 0.76}}], "main_hops": [{"hop": 1, "between_forms": ["A", "B"], "atoms_that_move_A": [["Cu", 2.39]], "Cu_at_the_top": {"neighbours_A": {"Al": [2.31, 2.43, 2.45, 2.89, 2.92, 2.94, 2.95], "In": [2.51]}, "next_atom_beyond_those_A": 3.44, "Voronoi_volume_A3": 15.7}, "top_over_its_two_ends_eV": {"r²SCAN": [1.0, 0.99]}, "top_over_the_lowest_form_eV": {"r²SCAN": 1.0}}, {"hop": 2, "between_forms": ["B", "one that isn't listed"], "atoms_that_move_A": [["Al", 2.42], ["In", 2.33]], "In_at_the_top": {"neighbours_A": {"Cu": [2.44, 2.52], "Al": [2.71, 2.74, 2.75, 2.76, 2.78, 2.88, 2.91, 2.94]}, "next_atom_beyond_those_A": 3.88, "Voronoi_volume_A3": 15.8}, "top_over_the_lowest_form_eV": {"r²SCAN": 1.01}}, {"hop": 3, "between_forms": ["D", "D"], "atoms_that_move_A": [["In", 2.33]], "In_at_the_top": {"neighbours_A": {"Cu": [2.46, 2.46]}, "next_atom_beyond_those_A": 2.87, "Voronoi_volume_A3": 20.1, "Bader_charge_e": 0.07}, "top_over_its_two_ends_eV": {"r²SCAN": [0.34, 0.34]}, "top_over_the_lowest_form_eV": {"r²SCAN": 1.1}}], "lowest_route_in_any_direction": {"hops_in_a_repeat": 11, "repeat_A": 4.8, "highest_hop": 3, "migration_barrier_eV": {"r²SCAN": 1.1, "PBEsol": 1.23, "RPBE": 1.03}}}], "at_the_boundary": [{"defect": "In in place of Cu, with one Cu vacancy", "searched": {"PET-MAD": {"starts": 542, "forms": 315, "paths": 619}, "r²SCAN": {"forms": 16, "paths": 9, "further_tops_looked_at": 13}}, "forms": [{"form": "A", "In": {"height_A": 1.25, "neighbours_A": {"Cu": [2.53, 2.75, 2.89], "Al": [2.76, 2.82, 2.94, 2.99, 3.06, 3.07, 3.09, 3.26, 3.29]}, "next_atom_beyond_those_A": 3.55, "Voronoi_volume_A3": 18.6, "from_the_nearest_Cu_site_A": 2.21}, "antisites": ["Al on Cu, 2.4 Å from the empty site", "In on Al, 2.5 Å from the empty site"], "element_of_the_empty_site": "Cu", "emptiest_Cu_site_before_it_was_emptied": {"height_A": 0.71, "neighbours_A": {"Cu": [2.38, 2.42, 2.47], "Al": [2.54, 2.55, 2.56, 2.57, 2.64, 2.67, 2.78]}, "next_atom_beyond_those_A": 3.09, "Voronoi_volume_A3": 12.7}, "nearest_atom_to_that_site_now_A": 0.36, "In_to_that_A": 3.91, "host_atoms_well_off_their_sites": 1, "over_the_lowest_form_eV": {"r²SCAN": 0.0}}, {"form": "B", "In": {"height_A": 3.29, "neighbours_A": {"Cu": [2.66, 2.72], "Al": [2.71, 2.82, 2.87, 2.96, 3.03, 3.06, 3.11, 3.17, 3.22, 3.26, 3.28, 3.37]}, "next_atom_beyond_those_A": 4.08, "Voronoi_volume_A3": 18.2, "from_the_nearest_Cu_site_A": 2.48}, "antisites": ["Al on Cu, 2.4 Å from the empty site", "In on Al, 2.6 Å from the empty site"], "element_of_the_empty_site": "Cu", "emptiest_Cu_site_before_it_was_emptied": {"height_A": 1.82, "neighbours_A": {"Cu": [2.38, 2.46], "Al": [2.49, 2.52, 2.55, 2.57, 2.57, 2.61, 2.62, 2.71]}, "next_atom_beyond_those_A": 3.57, "Voronoi_volume_A3": 12.7}, "nearest_atom_to_that_site_now_A": 2.22, "In_to_that_A": 2.48, "host_atoms_well_off_their_sites": 1, "over_the_lowest_form_eV": {"r²SCAN": 0.05}}, {"form": "C", "In": {"height_A": 0.92, "neighbours_A": {"Cu": [2.66, 2.9], "Al": [2.69, 2.72, 2.73, 2.84, 2.95, 3.0, 3.05, 3.32]}, "next_atom_beyond_those_A": 3.4, "Voronoi_volume_A3": 18.4, "from_the_nearest_Cu_site_A": 0.66, "Bader_charge_e": -0.72}, "emptiest_Cu_site_before_it_was_emptied": {"height_A": 1.82, "neighbours_A": {"Cu": [2.38, 2.46], "Al": [2.49, 2.52, 2.55, 2.57, 2.57, 2.61, 2.62, 2.71]}, "next_atom_beyond_those_A": 3.57, "Voronoi_volume_A3": 12.7}, "nearest_atom_to_that_site_now_A": 1.75, "In_to_that_A": 1.75, "over_the_lowest_form_eV": {"r²SCAN": 0.13}}, {"form": "D", "In": {"height_A": 0.79, "neighbours_A": {"Cu": [2.49, 2.58, 2.85], "Al": [2.65, 2.75, 2.77, 2.89, 2.9, 3.06]}, "next_atom_beyond_those_A": 3.23, "Voronoi_volume_A3": 17.2, "from_the_nearest_Cu_site_A": 0.62}, "antisites": ["Al on Cu, 4.9 Å from the empty site", "Cu on Al, 2.5 Å from the empty site"], "element_of_the_empty_site": "Cu", "emptiest_Cu_site_before_it_was_emptied": {"height_A": 1.82, "neighbours_A": {"Cu": [2.38, 2.46], "Al": [2.49, 2.52, 2.55, 2.57, 2.57, 2.61, 2.62, 2.71]}, "next_atom_beyond_those_A": 3.57, "Voronoi_volume_A3": 12.7}, "nearest_atom_to_that_site_now_A": 0.29, "In_to_that_A": 4.61, "host_atoms_well_off_their_sites": 2, "over_the_lowest_form_eV": {"r²SCAN": 0.85}}, {"form": "E", "In": {"height_A": 1.42, "neighbours_A": {"Al": [2.78, 2.86, 2.87, 2.9, 2.93, 3.02, 3.1, 3.36, 3.4, 3.44], "Cu": [3.03]}, "next_atom_beyond_those_A": 3.59, "Voronoi_volume_A3": 21.4, "from_the_nearest_Cu_site_A": 2.14}, "antisites": ["Al on Cu, 4.9 Å from the empty site", "In on Al, 2.6 Å from the empty site"], "atoms_between_sites": ["Cu"], "element_of_the_empty_site": "Cu", "emptiest_Cu_site_before_it_was_emptied": {"height_A": 0.71, "neighbours_A": {"Cu": [2.38, 2.42, 2.47], "Al": [2.54, 2.55, 2.56, 2.57, 2.64, 2.67, 2.78]}, "next_atom_beyond_those_A": 3.09, "Voronoi_volume_A3": 12.7}, "nearest_atom_to_that_site_now_A": 0.21, "In_to_that_A": 2.89, "host_atoms_well_off_their_sites": 2, "over_the_lowest_form_eV": {"r²SCAN": 0.86}}], "main_hops": [{"hop": 1, "between_forms": ["C", "E"], "atoms_that_move_A": [["Al", 2.55], ["Cu", 2.45], ["Cu", 2.24], ["In", 1.82], ["Al", 0.91]], "In_at_the_top": {"height_A": 0.9, "neighbours_A": {"Cu": [2.66, 2.92], "Al": [2.71, 2.74, 2.76, 2.82, 2.88, 2.98, 3.06, 3.27, 3.3]}, "next_atom_beyond_those_A": 3.62, "Voronoi_volume_A3": 18.3}, "top_over_its_two_ends_eV": {"r²SCAN": [1.52, 0.79]}, "top_over_the_lowest_form_eV": {"r²SCAN": 1.65}}, {"hop": 2, "between_forms": ["D", "C"], "atoms_that_move_A": [["Cu", 2.59], ["Al", 2.27]], "Cu_at_the_top": {"height_A": 2.45, "neighbours_A": {"Al": [2.27, 2.28, 2.28, 2.45, 2.48], "Cu": [2.43], "In": [2.51]}, "next_atom_beyond_those_A": 3.8, "Voronoi_volume_A3": 12.9}, "top_over_its_two_ends_eV": {"r²SCAN": [0.85, 1.57]}, "top_over_the_lowest_form_eV": {"r²SCAN": 1.7}}], "lowest_route_along_[01-1]": {"hops_in_a_repeat": 12, "repeat_A": {"[01-1]": 0.84, "normal to [01-1]": 4.8}, "highest_hop": 2, "migration_barrier_eV": {"r²SCAN": 1.7, "PBEsol": 1.66, "RPBE": 1.45}}, "lowest_route_along_the_normal_to_[01-1]": {"hops_in_a_repeat": 12, "repeat_A": {"[01-1]": 0.84, "normal to [01-1]": 4.8}, "highest_hop": 2, "migration_barrier_eV": {"r²SCAN": 1.7, "PBEsol": 1.66, "RPBE": 1.45}}}], "result": {"in the perfect crystal": {"migration_barrier_eV": {"r²SCAN": 1.1, "PBEsol": 1.23, "RPBE": 1.03}}, "along [01-1]": {"migration_barrier_eV": {"r²SCAN": 1.7, "PBEsol": 1.66, "RPBE": 1.45}}, "along the normal to [01-1]": {"migration_barrier_eV": {"r²SCAN": 1.7, "PBEsol": 1.66, "RPBE": 1.45}}, "segregation_energy_eV_negative_if_bound": {"r²SCAN": -0.79, "PBEsol": -0.76, "RPBE": -0.66}, "easiest_top_over_the_lowest_state_in_the_perfect_crystal_eV": {"r²SCAN": 0.91, "PBEsol": 0.9, "RPBE": 0.8}, "easiest_direction_less_the_perfect_crystal_eV": {"r²SCAN": 0.6, "PBEsol": 0.43, "RPBE": 0.42}, "agreement": "The methods agree on the sign. In r²SCAN, PBEsol and RPBE the migration barrier is higher along the boundary. They span 0.18 eV, or 30% of the largest.", "with_the_segregation_energy_counted": {"about": "That difference plus the segregation energy is the change in the activation energy of the flux that this defect carries, while it's dilute and in equilibrium with the perfect crystal. A strongly bound one soon fills its sites, and then gains less. Another defect may carry more.", "easiest_direction_less_the_perfect_crystal_eV": {"r²SCAN": -0.19, "PBEsol": -0.33, "RPBE": -0.23}, "agreement": "The methods agree on the sign. In r²SCAN, PBEsol and RPBE that flux has a lower activation energy along the boundary. They span 0.14 eV, or 42% of the largest."}, "log10_rates": {"about": "The common logarithm of (kT/h) exp(−E/kT), per second, with that migration barrier as E. The prefactor is assumed, and entropies and correlation are left out, so it may be off by a few powers of ten. It's for a defect that is already there.", "at_100_C": {"easiest direction": {"r²SCAN": -10.1, "PBEsol": -9.5, "RPBE": -6.7, "spread": 3.4}, "perfect crystal": {"r²SCAN": -2.0, "PBEsol": -3.7, "RPBE": -1.0, "spread": 2.7}}, "at_400_C": {"easiest direction": {"r²SCAN": 0.4, "PBEsol": 0.7, "RPBE": 2.3, "spread": 1.9}, "perfect crystal": {"r²SCAN": 4.9, "PBEsol": 3.9, "RPBE": 5.4, "spread": 1.5}}}}, "structures": {"of": "In in place of Cu, with one Cu vacancy, at the boundary, relaxed in r²SCAN", "cell_A": [[6.8402, -4.8015, 0.0], [1.689, 9.603, 0.0], [0.0, 0.0, 28.1067]], "boundary_at_z_A": 14.05, "symbols": "Al Al Al Al Al Al Al Al Al Al Al Al Al Al Al Al Cu Cu Cu Cu Cu Cu Cu Cu Al Al Al Al Al Al Al Al Al Al Al Al Al Al Al Al Al Al Al Al Al Al Al Al Al Al Al Al Al Al Al Al Al Al Al Al Al Al Al Al Al Al Al Al Al Al Al Al Al Al Al Al Al Al Al Al Al Al Al Al Al Al Al Al Al Al Al Al Al Al Al Al Al Al Al Al Al Al Al Al Cu Cu Cu Cu Cu Cu Cu Cu Cu Cu Cu Cu Cu Cu Cu Cu Cu Cu Cu Cu Cu Cu Cu Cu Cu Cu Cu Cu Cu Cu Cu Cu Cu Cu Cu Cu Cu Cu In", "lowest_form_A": [[5.3, 4.05, 1.02], [6.82, 1.18, 1.32], [2.38, 4.43, 1.5], [3.8, 1.88, 1.7], [5.43, 0.67, 26.75], [0.71, 0.08, 27.03], [3.82, 3.08, 27.09], [7.02, 2.82, 27.39], [6.14, 8.85, 1.02], [7.67, 5.98, 1.32], [3.22, 9.23, 1.5], [4.64, 6.68, 1.7], [6.27, 5.47, 26.75], [1.55, 4.88, 27.03], [4.67, 7.88, 27.09], [7.87, 7.62, 27.39], [1.46, 2.08, 0.71], [7.63, 3.55, 1.82], [1.59, 2.34, 26.37], [3.09, 0.71, 27.65], [2.31, 6.88, 0.71], [8.48, 8.35, 1.82], [2.43, 7.14, 26.37], [3.93, 5.51, 27.65], [1.46, 2.06, 3.26], [3.85, 4.23, 3.67], [6.16, 2.61, 3.71], [8.48, 4.72, 4.0], [5.3, 0.23, 5.61], [7.65, 2.38, 5.92], [2.31, 0.75, 6.05], [4.66, 2.91, 6.34], [2.3, 3.16, 7.94], [3.81, 0.52, 8.27], [6.99, 3.7, 8.34], [0.82, 1.03, 8.68], [6.14, 1.33, 10.26], [0.82, 3.44, 10.54], [3.2, 1.83, 10.72], [5.49, 4.05, 10.99], [3.15, 4.26, 12.62], [7.75, 4.8, 12.92], [4.73, 1.69, 13.01], [1.72, 2.07, 13.18], [3.22, 0.77, 15.09], [1.77, 3.53, 15.36], [6.14, 0.29, 15.57], [4.71, 2.91, 15.76], [7.06, 2.72, 17.32], [4.68, 0.56, 17.74], [2.34, 2.16, 17.77], [0.06, 0.09, 18.11], [3.22, 4.58, 19.67], [0.88, 2.43, 20.02], [6.22, 4.04, 20.14], [3.87, 1.89, 20.42], [6.24, 1.66, 22.02], [4.74, 4.3, 22.37], [1.56, 1.11, 22.43], [7.73, 3.79, 22.78], [2.41, 3.5, 24.33], [7.73, 1.41, 24.61], [5.36, 3.0, 24.82], [3.07, 0.8, 25.09], [2.3, 6.86, 3.26], [4.7, 9.03, 3.67], [7.0, 7.41, 3.71], [9.33, 9.52, 4.0], [6.15, 5.03, 5.61], [8.49, 7.18, 5.92], [3.16, 5.56, 6.05], [5.5, 7.71, 6.34], [3.16, 7.97, 7.95], [4.66, 5.33, 8.27], [7.83, 8.5, 8.35], [1.66, 5.84, 8.66], [6.99, 6.14, 10.26], [1.67, 8.24, 10.54], [4.03, 6.63, 10.72], [6.35, 8.83, 11.04], [4.02, 9.01, 12.66], [8.75, 9.62, 13.01], [5.52, 6.55, 13.01], [2.39, 6.84, 13.29], [4.03, 5.54, 15.05], [6.73, 5.01, 15.56], [8.02, 7.18, 14.75], [5.57, 7.7, 15.81], [7.94, 7.52, 17.42], [5.48, 5.37, 17.82], [3.2, 7.0, 17.76], [0.89, 4.88, 18.07], [4.07, 9.38, 19.7], [1.73, 7.25, 19.99], [7.07, 8.85, 20.12], [4.72, 6.69, 20.43], [7.08, 6.46, 22.04], [5.58, 9.1, 22.36], [2.4, 5.92, 22.42], [8.58, 8.6, 22.76], [3.25, 8.3, 24.33], [8.58, 6.21, 24.62], [6.21, 7.81, 24.82], [3.91, 5.6, 25.1], [5.33, 0.3, 3.06], [3.81, 1.76, 4.24], [2.3, 3.22, 5.4], [8.5, 4.7, 6.55], [6.15, 1.37, 7.73], [4.65, 2.85, 8.88], [3.15, 4.31, 10.07], [0.8, 0.95, 11.22], [6.96, 2.52, 12.28], [5.42, 4.09, 13.57], [6.98, 2.6, 14.72], [3.18, 4.49, 17.12], [4.72, 3.03, 18.31], [6.23, 1.58, 19.47], [0.04, 0.1, 20.66], [2.39, 3.45, 21.8], [3.9, 1.97, 22.96], [5.39, 0.53, 24.17], [7.75, 3.89, 25.32], [6.17, 5.1, 3.06], [4.65, 6.56, 4.23], [3.14, 8.02, 5.4], [9.34, 9.51, 6.55], [7.0, 6.18, 7.72], [5.5, 7.66, 8.89], [4.01, 9.11, 10.09], [1.65, 5.78, 11.2], [7.85, 7.31, 12.32], [6.39, 8.85, 13.67], [1.71, 6.0, 15.85], [4.06, 9.36, 17.17], [5.56, 7.84, 18.32], [7.07, 6.38, 19.5], [0.89, 4.92, 20.63], [3.23, 8.24, 21.81], [4.74, 6.77, 22.98], [6.24, 5.33, 24.18], [8.59, 8.69, 25.31], [2.48, 8.73, 15.3]], "top_of_the_easiest_route_A": [[5.3, 4.05, 1.02], [6.82, 1.18, 1.32], [2.38, 4.43, 1.5], [3.8, 1.88, 1.7], [5.43, 0.67, 26.75], [0.71, 0.08, 27.03], [3.82, 3.08, 27.09], [7.02, 2.82, 27.39], [6.14, 8.85, 1.02], [7.67, 5.98, 1.32], [3.22, 9.23, 1.5], [4.64, 6.68, 1.7], [6.27, 5.47, 26.75], [1.55, 4.88, 27.03], [4.67, 7.88, 27.09], [7.87, 7.62, 27.39], [1.46, 2.08, 0.71], [7.63, 3.55, 1.82], [1.59, 2.34, 26.37], [3.09, 0.71, 27.65], [2.31, 6.88, 0.71], [8.48, 8.35, 1.82], [2.43, 7.14, 26.37], [3.93, 5.51, 27.65], [1.46, 2.06, 3.26], [3.87, 4.23, 3.66], [6.17, 2.61, 3.7], [8.5, 4.71, 3.99], [5.33, 0.22, 5.6], [7.68, 2.37, 5.9], [2.34, 0.75, 6.03], [4.69, 2.9, 6.31], [2.36, 3.16, 7.92], [3.87, 0.51, 8.22], [7.04, 3.69, 8.33], [0.86, 1.03, 8.62], [6.22, 1.34, 10.24], [0.88, 3.42, 10.5], [3.24, 1.82, 10.67], [5.54, 3.99, 11.04], [3.18, 4.13, 12.66], [7.89, 4.84, 12.92], [4.79, 1.68, 12.89], [1.58, 1.95, 13.31], [3.39, 0.89, 15.12], [1.7, 3.64, 15.34], [6.02, 0.03, 15.61], [4.73, 3.05, 15.81], [6.89, 2.75, 17.63], [4.62, 0.59, 17.78], [2.31, 2.19, 17.7], [0.15, 0.32, 18.28], [3.15, 4.61, 19.67], [0.86, 2.46, 20.03], [6.17, 4.07, 20.15], [3.82, 1.91, 20.46], [6.21, 1.67, 22.07], [4.71, 4.3, 22.38], [1.55, 1.12, 22.45], [7.71, 3.79, 22.79], [2.4, 3.51, 24.35], [7.72, 1.41, 24.63], [5.36, 3.01, 24.82], [3.06, 0.8, 25.1], [2.31, 6.86, 3.26], [4.71, 9.03, 3.66], [7.01, 7.41, 3.7], [9.34, 9.51, 3.99], [6.17, 5.02, 5.59], [8.52, 7.17, 5.9], [3.18, 5.55, 6.03], [5.54, 7.7, 6.31], [3.19, 7.95, 7.91], [4.7, 5.29, 8.22], [7.88, 8.49, 8.31], [1.72, 5.82, 8.64], [7.04, 6.1, 10.24], [1.74, 8.24, 10.51], [4.12, 6.6, 10.64], [6.46, 8.82, 10.93], [4.2, 9.14, 12.42], [8.79, 9.51, 12.97], [5.63, 6.49, 12.96], [2.76, 6.87, 12.97], [3.99, 5.58, 15.02], [3.2, 8.71, 14.74], [6.91, 5.16, 15.49], [5.64, 7.66, 15.75], [7.92, 7.49, 17.32], [5.44, 5.38, 17.73], [3.17, 6.95, 17.81], [0.82, 4.88, 18.1], [4.09, 9.38, 19.71], [1.68, 7.23, 20.08], [7.02, 8.84, 20.13], [4.67, 6.7, 20.42], [7.05, 6.47, 22.05], [5.56, 9.1, 22.38], [2.38, 5.92, 22.44], [8.55, 8.59, 22.79], [3.24, 8.3, 24.34], [8.56, 6.21, 24.63], [6.2, 7.8, 24.82], [3.9, 5.6, 25.1], [5.34, 0.29, 3.05], [3.82, 1.75, 4.22], [2.33, 3.22, 5.38], [8.52, 4.69, 6.53], [6.2, 1.37, 7.7], [4.71, 2.84, 8.86], [3.23, 4.28, 10.06], [0.87, 0.98, 11.14], [7.1, 2.49, 12.31], [5.55, 4.02, 13.63], [-0.51, 2.5, 14.76], [3.08, 4.57, 17.08], [4.61, 3.07, 18.34], [6.15, 1.57, 19.56], [0.02, 0.13, 20.69], [2.37, 3.45, 21.83], [3.88, 1.97, 22.99], [5.38, 0.53, 24.19], [7.74, 3.89, 25.32], [6.18, 5.09, 3.05], [4.67, 6.56, 4.22], [3.17, 8.02, 5.38], [9.37, 9.5, 6.53], [7.04, 6.16, 7.7], [5.55, 7.63, 8.85], [4.07, 9.1, 9.98], [1.7, 5.72, 11.15], [7.88, 7.3, 12.28], [6.39, 8.87, 13.57], [1.79, 8.5, 16.5], [4.01, 9.33, 17.05], [5.53, 7.85, 18.29], [7.01, 6.4, 19.51], [0.84, 4.9, 20.67], [3.22, 8.25, 21.83], [4.72, 6.77, 22.98], [6.22, 5.33, 24.18], [8.58, 8.7, 25.32], [7.48, 2.18, 14.87]]}, "notes_on_the_results": {"doubts": ["For In in place of Cu, with one Cu vacancy, at the boundary: its lowest form has an atom on another element's site, and might come apart. Such forms weren't sought systematically, so other cells may have one that was missed. In r²SCAN, at the relaxations' settings, it lies 0.13 eV under the lowest relaxed form with none, from which its barriers would be that much lower. The relaxed hops of its routes don't pass that form, so its barriers assume equilibrium between the forms, and leaving it may take more.", "For In in place of Cu, with one Cu vacancy, at the boundary: its route along [01-1] passes a form with an atom on another element's site, and such routes weren't sought systematically.", "For In in place of Cu, with one Cu vacancy, at the boundary: its route along the normal to [01-1] passes a form with an atom on another element's site, and such routes weren't sought systematically.", "For In in place of Cu, with one Cu vacancy, in the perfect crystal: its lowest form has an atom on another element's site, and might come apart. Such forms weren't sought systematically, so other cells may have one that was missed. In r²SCAN, at the relaxations' settings, it lies 0.76 eV under the lowest relaxed form with none, from which its barriers would be that much lower.", "For In in place of Cu, with one Cu vacancy, in the perfect crystal: its route in any direction passes a form with an atom on another element's site, and such routes weren't sought systematically."]}, "run_times": ["search for forms and paths on the learned potential PET-MAD, 3 runs (95 to 143 atoms): 21 to 6,046 s each on 16 vCPUs (AMD EPYC, Intel Xeon).", "r²SCAN relaxations of forms, paths and saddles in the DFT code, 21 runs (95 to 143 atoms): 12 to 88 s each on one H100.", "force constants on the learned potential PET-MAD, from which DFT's optimiser starts, 17 runs (95 to 143 atoms): 25 to 160 s each on 8 vCPUs (AMD EPYC, Intel Xeon).", "search for forms and paths on the learned potential PET-MAD, 18 runs (95 to 143 atoms): 2 to 1,232 s each on 8 vCPUs (AMD EPYC, Intel Xeon).", "r²SCAN single point, with a search for lower electronic states, in the DFT code, 7 runs (143 atoms): 32 to 41 s each on one H100.", "PBEsol stresses of the perfect crystal, for its lattice, in the DFT code (6 atoms): 51 s on 16 vCPUs (AMD EPYC).", "PBEsol single point, with a search for lower electronic states, in the DFT code, 4 runs (143 atoms): 19 to 31 s each on one H100.", "RPBE stresses of the perfect crystal, for its lattice, in the DFT code (6 atoms): 49 s on 16 vCPUs (AMD EPYC).", "RPBE single point, with a search for lower electronic states, in the DFT code, 4 runs (143 atoms): 18 to 28 s each on one H100.", "r²SCAN single point, with a search for lower electronic states, in the DFT code (144 atoms): 30 s on one H200.", "PBEsol single point, with a search for lower electronic states, in the DFT code (144 atoms): 15 s on one H200.", "RPBE single point, with a search for lower electronic states, in the DFT code (144 atoms): 20 s on one H200.", "r²SCAN relaxations of forms, paths and saddles in the DFT code, 14 runs (95 atoms): 92 to 490 s each on 8 vCPUs (AMD EPYC 9755).", "r²SCAN single point, with a search for lower electronic states, in the DFT code, 8 runs (95 to 96 atoms): 247 to 471 s each on 8 vCPUs (AMD EPYC, AMD EPYC 9755).", "PBEsol single point, with a search for lower electronic states, in the DFT code, 4 runs (95 to 96 atoms): 120 to 205 s each on 8 vCPUs (AMD EPYC, AMD EPYC 9755).", "RPBE single point, with a search for lower electronic states, in the DFT code, 4 runs (95 to 96 atoms): 129 to 203 s each on 8 vCPUs (AMD EPYC, AMD EPYC 9755)."]}